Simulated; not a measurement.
{"formula": "Ba3Si", "space_group": "Pnma", "property": "electric field gradients and quadrupole couplings", "method": {"name": "r²SCAN+rVV10", "program": "dft", "known_error": "In our tests on 74 crystals, 83 quadrupole couplings of various elements lay typically 10% from the measured ones, and within 25% four times in five, though small ones can be far off."}, "notes": ["The gradients are for atoms at rest. Vzz is the tensor's principal value of largest size. A coupling is the size of eQVzz/h, for the isotope's tabulated quadrupole moment Q (Stone, IAEA, INDC(NDS)-0833, 2021). A site's number counts its element's sites in the structure's order."], "caution": "Some of these results are doubtful; see the notes after them.", "values": {"sites": {"Ba1": {"Vzz_1e21_V_per_m2": -10.7, "asymmetry": 0.06, "Vzz_axis": "at 19° to its shortest bond (to Si)", "isotope": "137Ba", "quadrupole_coupling_size_MHz": 61.0, "highest_NQR_line_MHz": 30.5}, "Ba2": {"Vzz_1e21_V_per_m2": 7.92, "asymmetry": 0.56, "Vzz_axis": "at 83° to its shortest bond (to Si)", "isotope": "137Ba", "quadrupole_coupling_size_MHz": 45.2, "highest_NQR_line_MHz": 23.7}, "Si": {"Vzz_1e21_V_per_m2": -1.15, "asymmetry": 0.92}}}, "structure": {"cell": {"a": 8.453, "b": 11.126, "c": 7.495}, "sites": [["Ba", "4c", 0.0324, 0.25, 0.1177], ["Ba", "8d", 0.1732, 0.062, 0.6897], ["Si", "4c", 0.4024, 0.25, 0.9627]], "relaxed_in": "r²SCAN+rVV10", "starting_structure": "a calculated one from the Alexandria database"}, "ground_state": {"method": "r²SCAN+rVV10", "program": "dft", "energy_above_hull_meV_per_atom": 77, "magnetic_order": "none"}, "notes_on_the_results": {"notes": ["At Si, a coarser mesh of k-points may change the gradient by up to a quarter, or by 0.04 × 10²¹ V/m² where it is small.", "Where the asymmetry is near 1, Vzz's sign and axis say little."]}, "run_times": {"this_property": ["r²SCAN+rVV10 single point with electric field gradients, 2 runs (16 atoms): 26 s (144 k-points) and 29 s (280 k-points) on 16 vCPUs (AMD EPYC)."]}}